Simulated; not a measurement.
{"material": "amorphous SiO₂/largely crystalline HfO₂ with an oxide layer of 75% Sn and 25% Nb", "family": "dipole layers between amorphous silica and largely crystalline hafnia", "design": {"dopant": "Sn", "codopant": "Nb", "share": 25}, "added_cations_1e14_per_cm2": {"Nb": 1.81, "Sn": 5.44}, "method": "Learned potentials made this structure. NEP89 quenched the two films, and PET-MAD relaxed them, and then, with every mass set to 25 u, melted the middle of the stack at 5000 K, held it at 3200 K for 4.5 ps, cooled it to 1400 K in 9 ps and then to 100 K, and relaxed it. r²SCAN at 500 eV (PAW, Γ point, dipole correction) then relaxed it for up to 12 steps, towards 0.12 eV/Å. Atoms tagged 0 stayed where the potentials put them, and those tagged 2 moved as one body. The undoped stacks' and crystalline oxides' values were calculated beforehand in the DFT code, with the same PAW files. A threshold shift is the vacuum step of a blank, which is the same stack with a layer of HfO₂, less this stack's.", "check_against_measurements": "This method missed its check: for six elements, differences between mean shifts were 0.32 V off, where 0.25 was allowed and predicting no change gives 0.44. That supports a large change's direction, and not its size. The other quantities are unchecked. No measured shift was compared for Nb. No measured shift was compared for Sn.", "limits": "There is no silicon channel, gate metal or fixed charge, and the layer was put at the interface by hand. The potentials have no explicit long-range electrostatics. PET-MAD's energies favour large dipoles more than r²SCAN's do, so it probably exaggerates differences between layers. The slab's free faces can set its gap. The melt's height is fixed by an assumed volume for each oxide, which the added thickness mostly repeats.", "note": "This is one small glass. Its step scatters from glass to glass by 0.6 to 1.2 V, depending on the layer, so only the mean of many is a prediction. A state's shares are as the DFT code divides it among the atoms, and another division would give other shares.", "zero_of_the_shifts": "The blank only adds HfO₂ to HfO₂, which should shift nothing, yet its vacuum step lies 0.26 ± 0.05 V from that of the stack with no layer, for an unknown cause. So the zero of these shifts is unsure by about that much, and those from the blank were mostly more negative than the measured ones. This layer's mean shift is negative from the blank and positive from the stack with no layer, so the calculation doesn't show which way it moves a threshold.", "threshold_shift_of_all_cells_V": {"mean": -0.129, "standard_error": 0.076, "cells": 112, "mean_from_the_stack_with_no_layer": 0.129}, "r2SCAN": {"vacuum_step_hafnia_less_silica_eV": -1.969, "slab_gap_eV": 1.662, "highest_filled_state_shares": {"O": 0.95, "Si": 0.0, "Hf": 0.05, "Sn": 0.0, "Nb": 0.0}, "lowest_empty_state_shares": {"O": 0.5, "Si": 0.01, "Hf": 0.02, "Sn": 0.41, "Nb": 0.06}, "threshold_shift_V": -0.417, "largest_force_left_eV_per_angstrom": 2.172, "dopants": {"Nb": {"effective_coordination_number": 4.87, "oxygen_bond_angstrom": 1.949, "share_of_its_oxygens_on_Si": 0.09, "share_of_its_oxygens_on_Hf": 0.82}, "Sn": {"effective_coordination_number": 4.88, "oxygen_bond_angstrom": 2.03, "share_of_its_oxygens_on_Si": 0.39, "share_of_its_oxygens_on_Hf": 0.64}}, "Si_O_Si_bridges": 42, "oxygens_on_one_Si": 12, "O_O_bonds": 0}, "structure_from_the_learned_potentials": {"cell_angstrom": [10.5, 10.5, 30.0], "elements": "O Si Si Si O O O Si O O O Si Si O Si O Si Si Si O Si O O Si O O O Si Si O O O O O Si O O Si O O Si O O O O Si O O Si O O O O Si O Si O O O Si Si O O Si O O O O O O O O Hf O O Hf O O O O Hf O O Hf Hf O Hf O O O Hf O Hf O O O O O Hf O Hf O O O Hf O O Hf O O Hf Hf O O Hf O O O O Hf Hf O O O O Hf O Hf O O Hf O O O Hf O O O Hf O Hf O O Hf O O O Sn Nb O Sn O O O Sn O Nb O Sn O Sn Sn O O O O O O O", "tags": "1110001111100100011011100101100111000101100000110010101100000111001000012121221112122112221111122121211122121111212222112211112222121122222211211111111111111111111111111", "positions_angstrom": [[4.349, 5.751, 12.062], [4.112, 4.201, 11.64], [6.408, 7.363, 9.436], [1.159, 3.825, 6.223], [6.919, 7.622, 6.239], [6.469, 1.469, 6.46], [0.041, 4.323, 10.222], [0.292, 5.337, 11.502], [7.93, 9.74, 10.995], [7.451, 1.777, 11.152], [1.414, 0.128, 19.048], [8.874, 3.632, 6.549], [10.361, 4.846, 8.724], [4.33, 5.056, 20.213], [3.841, 4.795, 6.027], [1.033, 4.197, 7.81], [7.846, 0.888, 7.138], [8.225, 0.654, 10.271], [4.59, 9.843, 10.222], [4.77, 3.497, 5.628], [7.866, 6.301, 11.919], [9.804, 0.941, 10.227], [8.412, 2.728, 13.715], [8.081, 8.376, 7.123], [1.217, 0.791, 8.46], [9.419, 6.184, 11.545], [1.856, 8.238, 7.641], [4.145, 10.442, 13.087], [0.52, 10.488, 9.709], [8.982, 2.022, 6.842], [10.392, 9.069, 9.092], [7.829, 10.047, 13.62], [5.477, 8.5, 10.076], [7.596, 7.722, 12.624], [2.26, 1.358, 7.357], [3.602, 4.779, 7.626], [3.718, 9.927, 8.85], [8.403, 9.13, 12.447], [2.317, 4.683, 5.435], [2.93, 3.577, 12.583], [1.733, 4.013, 13.604], [7.567, 8.204, 8.682], [1.594, 2.268, 6.208], [10.159, 4.002, 5.597], [4.715, 6.122, 5.705], [6.066, 3.047, 6.511], [9.987, 8.914, 12.472], [5.229, 0.846, 10.311], [0.318, 7.854, 8.116], [0.245, 6.421, 8.89], [1.461, 10.268, 10.983], [8.157, 9.908, 6.582], [4.376, 6.767, 14.814], [4.162, 3.597, 8.569], [9.348, 4.817, 15.095], [8.103, 4.208, 14.236], [7.372, 3.883, 5.987], [3.384, 2.216, 8.169], [7.768, 0.681, 8.723], [3.17, 9.232, 7.474], [5.41, 7.195, 6.715], [3.788, 4.045, 10.053], [5.451, 3.292, 11.733], [5.879, 1.747, 11.536], [5.585, 6.609, 8.23], [2.811, 0.039, 6.581], [3.978, 9.56, 11.702], [9.612, 7.793, 6.995], [8.996, 4.578, 7.871], [4.389, 8.449, 6.783], [5.712, 3.369, 8.083], [4.672, 9.454, 14.267], [4.249, 0.087, 24.137], [9.55, 5.259, 20.527], [5.721, 0.088, 22.752], [2.845, 0.259, 20.449], [2.956, 8.845, 24.509], [8.241, 7.087, 22.557], [4.199, 1.917, 20.605], [5.026, 5.708, 17.389], [10.192, 1.149, 18.226], [8.244, 3.588, 22.559], [2.799, 3.274, 18.54], [4.249, 3.588, 24.139], [6.833, 5.341, 23.043], [8.99, 2.104, 16.584], [0.403, 5.515, 18.944], [5.716, 7.089, 22.749], [0.15, 1.838, 24.56], [0.149, 8.839, 24.562], [3.159, 5.701, 16.18], [9.464, 2.037, 19.808], [8.37, 3.569, 20.313], [6.96, 2.14, 20.925], [3.758, 3.82, 15.868], [2.996, 0.089, 22.551], [5.397, 8.837, 24.565], [9.766, 9.782, 17.973], [9.501, 3.588, 24.14], [7.111, 6.98, 18.745], [1.582, 5.342, 23.038], [1.714, 1.921, 20.966], [1.053, 2.106, 17.114], [2.153, 8.823, 20.858], [1.586, 1.84, 23.036], [0.465, 7.091, 22.747], [4.802, 7.387, 19.649], [6.836, 1.838, 23.045], [2.207, 5.464, 14.286], [9.871, 8.553, 20.747], [8.487, 7.135, 20.432], [0.464, 8.726, 19.175], [5.721, 3.589, 22.752], [6.987, 5.421, 20.846], [1.585, 8.84, 23.035], [0.47, 0.09, 22.746], [0.148, 5.34, 24.562], [5.394, 5.339, 24.565], [2.719, 7.787, 16.52], [6.847, 2.681, 16.678], [9.499, 7.089, 24.139], [8.247, 0.082, 22.559], [1.802, 7.112, 18.936], [5.434, 8.617, 16.995], [7.027, 8.597, 20.818], [5.795, 1.477, 19.456], [2.994, 3.59, 22.555], [9.504, 0.086, 24.138], [8.207, 5.341, 24.513], [8.21, 1.84, 24.514], [3.08, 2.287, 16.825], [2.954, 5.344, 24.509], [1.333, 5.171, 17.0], [1.357, 3.081, 14.85], [6.834, 8.839, 23.042], [2.989, 7.098, 22.553], [0.468, 3.591, 22.747], [2.957, 1.841, 24.508], [4.246, 7.09, 24.138], [5.398, 1.838, 24.565], [2.957, 3.487, 20.443], [3.342, 0.24, 16.518], [8.207, 8.838, 24.515], [6.129, 8.905, 19.012], [5.123, 2.136, 17.632], [0.016, 0.506, 14.395], [4.613, 10.182, 19.579], [3.08, 6.946, 20.458], [3.916, 9.073, 15.97], [1.603, 6.273, 11.552], [0.01, 3.71, 16.286], [6.859, 4.165, 15.363], [0.395, 4.293, 12.742], [7.02, 0.157, 18.683], [1.066, 10.031, 12.972], [6.975, 6.303, 10.532], [5.849, 5.566, 19.136], [6.869, 3.768, 18.774], [6.303, 6.71, 15.648], [9.751, 7.073, 18.675], [2.96, 6.837, 12.972], [8.624, 0.995, 14.649], [9.726, 4.119, 18.142], [1.78, 5.283, 20.791], [2.725, 0.611, 13.444], [6.844, 1.142, 15.591], [7.539, 5.165, 13.036], [5.35, 1.011, 12.873], [2.186, 8.462, 13.676]]}, "structure_after_r2SCAN": {"cell_angstrom": [10.5, 10.5, 30.0], "elements": "O Si Si Si O O O Si O O O Si Si O Si O Si Si Si O Si O O Si O O O Si Si O O O O O Si O O Si O O Si O O O O Si O O Si O O O O Si O Si O O O Si Si O O Si O O O O O O O O Hf O O Hf O O O O Hf O O Hf Hf O Hf O O O Hf O Hf O O O O O Hf O Hf O O O Hf O O Hf O O Hf Hf O O Hf O O O O Hf Hf O O O O Hf O Hf O O Hf O O O Hf O O O Hf O Hf O O Hf O O O Sn Nb O Sn O O O Sn O Nb O Sn O Sn Sn O O O O O O O", "tags": "1110001111100100011011100101100111000101100000110010101100000111001000012121221112122112221111122121211122121111212222112211112222121122222211211111111111111111111111111", "positions_angstrom": [[4.317, 5.655, 12.081], [4.116, 4.113, 11.618], [6.409, 7.358, 9.416], [1.159, 3.825, 6.223], [6.919, 7.622, 6.239], [6.469, 1.469, 6.46], [0.011, 4.26, 10.205], [0.236, 5.176, 11.531], [8.094, 9.702, 10.995], [7.45, 1.68, 11.228], [1.192, -0.356, 18.755], [8.874, 3.632, 6.549], [10.361, 4.846, 8.724], [4.102, 4.516, 19.999], [3.841, 4.795, 6.027], [1.033, 4.197, 7.81], [7.846, 0.888, 7.138], [8.25, 0.637, 10.261], [4.571, 9.795, 10.209], [4.77, 3.497, 5.628], [7.822, 6.267, 11.872], [9.81, 0.994, 10.187], [7.694, 2.798, 13.839], [8.081, 8.376, 7.123], [1.217, 0.791, 8.46], [9.385, 6.035, 11.641], [1.856, 8.238, 7.641], [4.069, 10.344, 13.046], [0.501, 10.5, 9.688], [8.982, 2.022, 6.842], [10.392, 9.069, 9.092], [7.657, 9.91, 13.614], [5.495, 8.475, 10.129], [7.575, 7.688, 12.549], [2.26, 1.358, 7.357], [3.602, 4.779, 7.626], [3.718, 9.927, 8.85], [8.412, 9.069, 12.469], [2.317, 4.683, 5.435], [2.94, 3.406, 12.522], [1.726, 3.78, 13.519], [7.567, 8.204, 8.682], [1.594, 2.268, 6.208], [10.159, 4.002, 5.597], [4.715, 6.122, 5.705], [6.066, 3.047, 6.511], [9.985, 8.77, 12.697], [5.258, 0.773, 10.314], [0.318, 7.854, 8.116], [0.245, 6.421, 8.89], [1.36, 10.264, 11.037], [8.157, 9.908, 6.582], [4.294, 6.521, 14.771], [4.162, 3.597, 8.569], [9.298, 4.581, 14.997], [7.887, 4.314, 14.254], [7.372, 3.883, 5.987], [3.384, 2.216, 8.169], [7.768, 0.681, 8.723], [3.17, 9.232, 7.474], [5.41, 7.195, 6.715], [3.78, 4.03, 10.052], [5.461, 3.228, 11.725], [5.864, 1.676, 11.543], [5.585, 6.609, 8.23], [2.811, 0.039, 6.581], [3.843, 9.54, 11.646], [9.612, 7.793, 6.995], [8.996, 4.578, 7.871], [4.389, 8.449, 6.783], [5.712, 3.369, 8.083], [4.589, 9.284, 14.155], [4.044, -0.379, 23.834], [9.303, 4.811, 20.301], [5.516, -0.378, 22.449], [2.619, -0.224, 20.162], [2.751, 8.378, 24.206], [8.036, 6.62, 22.254], [3.942, 1.441, 20.254], [4.617, 5.279, 17.251], [9.976, 0.657, 18.0], [8.039, 3.121, 22.256], [2.561, 2.914, 18.167], [4.044, 3.121, 23.836], [6.628, 4.874, 22.74], [8.711, 1.801, 16.346], [0.184, 5.028, 18.77], [5.511, 6.622, 22.446], [-0.055, 1.371, 24.257], [-0.056, 8.372, 24.259], [2.836, 5.266, 16.127], [9.193, 1.452, 19.599], [8.204, 3.059, 19.961], [6.705, 1.752, 20.561], [3.956, 3.37, 15.674], [2.79, -0.378, 22.248], [5.192, 8.37, 24.262], [9.563, 9.315, 17.643], [9.296, 3.121, 23.837], [6.78, 6.5, 18.178], [1.377, 4.876, 22.735], [1.462, 1.444, 20.638], [0.804, 1.604, 16.828], [1.93, 8.338, 20.535], [1.381, 1.373, 22.733], [0.26, 6.624, 22.444], [4.597, 6.883, 19.475], [6.631, 1.371, 22.742], [2.13, 5.254, 14.198], [9.704, 8.109, 20.406], [8.331, 6.713, 20.13], [0.282, 8.238, 18.812], [5.516, 3.122, 22.45], [6.77, 5.024, 20.52], [1.38, 8.374, 22.732], [0.265, -0.377, 22.443], [-0.058, 4.873, 24.259], [5.189, 4.873, 24.262], [2.497, 7.267, 16.344], [6.03, 2.638, 16.352], [9.294, 6.622, 23.836], [8.042, -0.385, 22.256], [1.62, 6.594, 18.638], [5.275, 8.174, 16.65], [6.845, 8.067, 20.461], [5.568, 0.969, 19.141], [2.788, 3.124, 22.252], [9.298, -0.381, 23.836], [8.002, 4.874, 24.21], [8.005, 1.374, 24.211], [2.802, 1.877, 16.462], [2.748, 4.878, 24.206], [1.04, 4.701, 16.813], [1.5, 2.884, 14.849], [6.629, 8.372, 22.74], [2.784, 6.631, 22.25], [0.263, 3.124, 22.444], [2.752, 1.374, 24.205], [4.041, 6.623, 23.835], [5.192, 1.371, 24.262], [2.66, 2.976, 20.122], [2.987, -0.25, 16.361], [8.002, 8.371, 24.212], [5.872, 8.44, 18.748], [4.732, 1.643, 17.442], [-0.28, 0.818, 14.066], [4.371, 9.682, 19.285], [2.837, 6.49, 20.197], [3.508, 8.673, 15.599], [1.533, 6.138, 11.613], [-0.262, 3.222, 16.121], [6.751, 4.661, 15.512], [0.362, 4.037, 12.708], [6.799, -0.368, 18.418], [0.88, 10.148, 12.993], [6.981, 6.256, 10.476], [5.597, 5.05, 19.026], [6.557, 3.374, 18.397], [5.83, 6.39, 16.044], [9.535, 6.578, 18.386], [2.895, 6.695, 12.957], [8.269, 0.987, 14.502], [9.55, 3.528, 18.076], [1.555, 4.818, 20.505], [2.652, 0.501, 13.518], [6.384, 1.112, 15.382], [7.38, 5.218, 13.031], [5.237, 0.951, 12.855], [2.211, 8.348, 13.803]]}, "run_times": ["melt and quench of 2 cells with the learned potential PET-MAD, 64 runs (169 atoms): 3,264 to 5,570 s each on 4 vCPUs (AMD EPYC, Intel Xeon).", "r²SCAN relaxation, 126 runs (169 atoms): 157 to 1,310 s each on 16 vCPUs (AMD EPYC, Intel Xeon).", "HSE06 single point, 3 runs (169 atoms): 434 to 859 s each on 16 vCPUs (AMD EPYC, Intel Xeon)."]}